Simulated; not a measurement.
{"formula": "Cu2ZnSnSe4", "space_group": "I-4", "property": "point defect", "of": {"defect": "Fe on Sn's site"}, "method": {"name": "HSE06 supercell at one k-point, with the atoms relaxed from where r²SCAN left them after a search in PBEsol, and corrected for its size, with r²SCAN's changes of energy in a larger supercell of 96 atoms", "program": "VASP 6.6.1, with our DFT code for the band gap and the permittivities, and pydefect 0.10.1 for the correction", "known_error": "Twelve levels of V to Ni in five semiconductors, none an oxide or halide, lay 0.2 eV too near the valence band on average and up to 0.75; those tests had no larger supercell, no relaxation in the hybrid and no host whose gap r²SCAN closes."}, "notes": ["Charges from 0 to −4 were calculated, in a supercell of 48 atoms whose images lie 10.7 Å apart. There, at one mean-value k-point, away from Γ, VASP relaxed 22 defect structures with PBEsol, and then, with r²SCAN, the best at each charge that the defect held. A relaxation stops, often at its first step in the second functional, once it is predicted to gain under 4 meV more in the first or 8 meV in the second, and that gain is counted. One that runs out of steps may have up to 50 meV left. The size correction (after Kumagai and Oba) uses a static permittivity of 13.8 to 13.9 by axis, from our DFT code's perturbation theory with r²SCAN. That functional gives this crystal a direct gap of only 0.07 eV, so the permittivity is a rough one, from a coarse k-mesh that avoids the points of high symmetry.", "Only the nearest neighbours are listed, so longer bonds may be left out.", "The values leave out spin–orbit coupling.", "The remaining notes are on the crystal's structure and ground state.", "r²SCAN puts Cu's and Ag's filled d levels too high, so such a compound's gap is typically 0.6 to 1.1 eV too narrow, and can close."], "caution": "Some of these results are doubtful; see the notes after them.", "structure": {"cell": {"a": 5.699, "c": 11.383}, "sites": [["Cu", "2a", 0, 0, 0], ["Cu", "2c", 0, 0.5, 0.25], ["Zn", "2b", 0, 0, 0.5], ["Sn", "2d", 0, 0.5, 0.75], ["Se", "8g", 0.2332, 0.2591, 0.1201]], "relaxed_in": "r²SCAN", "starting_structure": "a calculated one from the Materials Project"}, "values": {"host_band_gap_eV": 0.99, "stable_charges": [0, -1, -2], "further_charges_may_be_stable": true, "transition_levels": [{"charges": "0/-1", "above_valence_band_eV": null, "below_conduction_band_eV": null}, {"charges": "-1/-2", "above_valence_band_eV": 0.95, "below_conduction_band_eV": 0.04}]}, "ground_state": {"method": "r²SCAN", "program": "our DFT code", "energy_above_hull_meV_per_atom": 6, "magnetic_order": "none"}, "notes_on_the_results": {"notes": ["VASP then relaxed the perfect cell and three of the defect's structures in HSE06, on the same lattice. The perfect cell's atoms moved by up to 0.03 Å, which gained 0.13 eV, and the defect's structures were given the same moves beforehand. The valence-band top is the perfect cell's highest level, moved by r²SCAN's step from its k-point to the true top. The gap of 0.99 eV is HSE06's by our DFT code on r²SCAN's structure, plus the 0.21 eV by which relaxing widened it at the cell's k-point.", "A carrier is widely spread in the hybrid. In so small a cell its exchange with itself and the size correction then make its level too deep, so that isn't settled. In our tests such acceptors came out 0.15 to 0.35 eV deeper than measured.", "With r²SCAN, VASP also relaxed the states that are stable or nearly so in a larger supercell, of 96 atoms whose images lie 13.4 Å apart, and corrected them likewise. That changed their energies by +0.12 eV at 0 and +0.01 eV at −1. HSE06 wasn't run in that cell, and its energies at those charges are given the same changes.", "As the Fermi level rises through the gap, the defect's charge goes from 0 to −1, then −2. (0/−1) isn't settled, and came out 0.12 eV above the valence-band top and 0.87 eV below the conduction-band bottom. (−1/−2) lies 0.95 eV above the valence-band top and 0.04 eV below the conduction-band bottom. No positive state was found to be stable in the gap.", "Counting from the valence-band top, the study from r²SCAN's energies, in HSE06's gap of 0.78 eV on r²SCAN's structure, has (0/−1) not settled.", "At a charge of −2, with four unpaired electrons and 95% of the atoms' spin on one Fe, it has 4 Se at 2.48 Å, where Sn had 4 Se at 2.56 Å. At a charge of −1, with five unpaired electrons and 83% of the atoms' spin on one Fe, it has 4 Se at 2.42 Å, where Sn had 4 Se at 2.56 Å. At a charge of 0, with four unpaired electrons and 84% of the atoms' spin on one Fe, it has 4 Se at 2.42 Å, where Sn had 4 Se at 2.56 Å.", "The defect's own relaxation in HSE06 gained 0.01 eV at 0, 0.01 eV at −1 and 0.07 eV at −2. At a charge of 0 a carrier has a wide orbital, which in so small a cell gains up to 0.12 eV too much by exchange with itself, so it may be bound that much less.", "Where Fe has a partly filled d or f shell, its levels are less sure, since its starting structures and spins are r²SCAN's, and a hybrid too can misplace such a shell. No run was made at a positive charge, since the search stops where PBEsol shows no level of the defect's own for more holes, so such a state isn't ruled out. That near the conduction-band bottom, and at so high a charge, (−1/−2) may not lie in the gap at all, given the error of the correction for the cell's size."]}, "run_times": {"this_property": ["Our DFT code, r²SCAN single point (8 atoms, 4×4×4 k-mesh): 9 s on 4 vCPUs (AMD EPYC).", "Our DFT code, HSE06 single point with band energies, 2 runs (8 atoms, 75 k-points): 54 s (bands at 1 k-point) and 71 s (bands at 3 k-points) on 16 vCPUs (AMD EPYC).", "Our DFT code, HSE06 single point (8 atoms, 75 k-points): 39 s on 16 vCPUs (AMD EPYC).", "Our DFT code, r²SCAN single point with band energies (8 atoms, 5×5×5 k-mesh, bands at 4 k-points): 10 s on 4 vCPUs (AMD EPYC).", "Our DFT code, r²SCAN DFPT permittivity and Born charges with their ground state (8 atoms, 4×4×4 k-mesh): 3.3 min on 16 vCPUs (AMD EPYC).", "Our DFT code, r²SCAN DFPT Γ-point phonons with their ground state (8 atoms, 4×4×4 k-mesh): 13 min on 16 vCPUs (AMD EPYC).", "pydefect, finite-size charge corrections, 22 runs: 2 to 4 s each on 4 vCPUs, summing to 62 s.", "Its runs, timed or not, include those on the perfect crystal, and the semilocal search for the defect's structures."]}}